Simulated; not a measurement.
{"formula": "Dy3Au3Sb4", "space_group": "I-43d", "property": "Bader charges", "method": {"name": "r²SCAN, with Bader's analysis of the density", "program": "our DFT code", "known_error": "In our tests on ten compounds of lanthanides with 4f in the core, our DFT code's charge on the lanthanide was 0.03 to 0.08 e higher than VASP's, and no other element's differed by more."}, "notes": ["A Bader charge is not an oxidation state: in a salt it's usually smaller, and in an alloy it also counts how the atoms share the space.", "Our own script averages the atoms' charges, and gives any maximum of the density on a bond between two like atoms of a non-metal or metalloid to those atoms.", "The values leave out spin–orbit coupling.", "The remaining notes are on the crystal's structure and ground state.", "Dy is calculated as trivalent, with its 4f electrons held in the core, so their moment and levels are left out. Its PAW file is pslibrary's, regenerated with an added f projector that was set by agreement with VASP.", "The ground state's values with spin–orbit coupling are our DFT code's without it, plus the changes that VASP finds in r²SCAN, since our DFT code can't add it with our PAW files that hold 4f electrons in the core."], "caution": "The crystal's structure or ground state is in some doubt; see the notes after the results.", "structure": {"cell": {"a": 9.878}, "sites": [["Dy", "12a", 0.375, 0, 0.25], ["Au", "12b", 0.875, 0, 0.25], ["Sb", "16c", 0.0874, 0.0874, 0.0874]], "relaxed_in": "r²SCAN", "starting_structure": "a calculated one from the Materials Project"}, "values": {"mean_charges_e": {"Dy": 1.71, "Au": -1.17, "Sb": -0.41}, "mean_basin_volumes_Å3": {"Dy": 17.3, "Au": 24.8, "Sb": 28.7}}, "ground_state": {"method": "r²SCAN", "program": "our DFT code", "energy_above_hull_meV_per_atom": 0, "magnetic_order_without_4f_moments": "none"}, "notes_on_the_results": {"notes": ["The remaining notes are on the crystal's structure and ground state.", "Without spin–orbit coupling, a narrow gap in r²SCAN of a compound of Sb, Te, Hg or Tl can be too wide as well as too narrow."]}, "run_times": {"this_property": ["Our DFT code, r²SCAN single point with Bader charges (20 atoms, 5×5×5 k-mesh): 54 s on 4 vCPUs (AMD EPYC)."]}}